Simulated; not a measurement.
{"material": "amorphous Hf₃₉La₂₆Al₂₄Ta₁₁ oxide", "nominal_atomic_percent": {"Al": 8.56, "Hf": 13.9, "La": 9.27, "O": 64.35, "Ta": 3.92}, "how_its_cells_were_made": "The learned potential PET-MAD-S 1.6 cooled 6 melts of about 101 atoms (starting temperature 4200 to 4500 K) at 93 to 98 K/ps, with its pressure corrected to DFT's, to 45% of their starting temperature, and then to 300 K in a few ps. VASP, in r²SCAN+rVV10 without spin, then relaxed each glass's atoms and volume at 0 K. Springs kept the hot anions from pairing. So fast a quench leaves more disorder than a real glass has, and the composition may really crystallise or unmix.", "cell": "Number 1 of 6. One cell's values scatter about the glass's.", "atoms_in_the_cell": {"Al": 9, "Hf": 14, "La": 9, "O": 65, "Ta": 4}, "structure": {"method": "A learned potential's quench, last relaxed in r²SCAN+rVV10 by our DFT code.", "cubic_cell_side_angstrom": 11.111, "positions_angstrom": {"Al": [[6.75, 0.35, 5.67], [6.0, 2.17, 3.79], [0.6, 2.51, 7.47], [4.26, 0.01, 4.6], [0.87, 6.91, 6.68], [6.41, 3.52, 9.37], [11.02, 2.63, 2.98], [10.8, 10.51, 8.52], [7.83, 9.77, 8.04]], "Hf": [[3.98, 1.42, 7.63], [9.55, 4.2, 8.8], [5.39, 9.86, 9.93], [4.72, 5.32, 2.98], [10.22, 3.8, 5.32], [8.34, 1.12, 10.26], [7.67, 7.48, 1.31], [8.63, 6.51, 6.06], [1.95, 9.97, 6.05], [9.98, 7.34, 9.47], [10.59, 5.05, 1.33], [2.68, 2.71, 4.74], [6.55, 6.77, 9.34], [2.1, 8.48, 9.42]], "La": [[0.81, 2.14, 10.62], [6.27, 4.1, 6.25], [4.63, 7.68, 6.3], [9.92, 10.14, 4.99], [1.77, 6.44, 3.87], [4.33, 8.54, 1.81], [7.21, 3.96, 1.33], [2.97, 4.6, 8.1], [4.42, 1.59, 0.52]], "O": [[9.98, 2.9, 7.16], [3.61, 10.74, 2.78], [5.63, 10.62, 0.61], [0.28, 6.75, 2.07], [1.07, 10.57, 4.22], [4.31, 1.77, 3.94], [0.28, 8.12, 10.79], [5.04, 3.02, 8.42], [8.36, 0.14, 0.8], [1.48, 1.82, 3.15], [2.88, 8.93, 7.64], [7.97, 10.54, 6.48], [2.04, 1.78, 8.19], [9.05, 8.08, 5.11], [6.64, 2.29, 10.61], [10.26, 5.53, 10.38], [6.66, 6.47, 6.08], [2.23, 0.88, 0.81], [6.5, 1.67, 2.18], [5.05, 6.04, 8.22], [8.54, 11.03, 3.44], [2.85, 0.75, 5.78], [1.14, 3.26, 5.97], [1.36, 4.36, 0.85], [4.21, 6.92, 4.07], [3.11, 3.37, 10.32], [6.64, 5.0, 10.33], [0.09, 10.55, 1.55], [6.95, 2.04, 5.27], [1.83, 8.87, 2.27], [7.24, 10.9, 9.25], [0.04, 4.4, 3.46], [4.4, 0.38, 9.34], [0.51, 3.75, 8.8], [3.04, 4.42, 3.8], [5.89, 7.86, 10.89], [8.73, 5.7, 1.62], [6.2, 6.27, 1.99], [0.92, 8.25, 5.54], [3.27, 6.3, 1.72], [2.75, 6.2, 10.03], [10.05, 2.13, 4.31], [0.61, 7.32, 8.34], [0.22, 10.85, 6.89], [6.73, 8.99, 2.3], [10.71, 5.79, 6.16], [9.49, 9.23, 8.47], [9.15, 3.03, 10.27], [6.03, 10.97, 4.08], [10.14, 0.78, 9.38], [1.1, 10.12, 9.42], [7.62, 3.75, 8.13], [4.59, 4.07, 1.23], [9.37, 8.48, 1.94], [8.73, 6.27, 8.19], [10.32, 2.98, 1.42], [6.44, 8.65, 8.3], [2.47, 6.2, 6.42], [8.3, 7.58, 10.51], [5.21, 0.27, 6.49], [8.46, 4.71, 5.22], [3.61, 9.04, 10.58], [3.9, 3.19, 6.3], [3.69, 9.49, 5.1], [6.05, 3.95, 3.65]], "Ta": [[0.05, 8.61, 1.46], [1.75, 11.01, 2.48], [7.19, 10.87, 2.27], [3.02, 4.96, 0.3]]}}, "density": {"method": "The volume that VASP's r²SCAN+rVV10 gave after the learned potential's quench.", "known_error": "It was 4% from the measured density (root mean square) in 45 oxide glasses and dense films.", "g_per_cm3": 6.97}, "thermal_conductivity": {"method": "Calculated by the harmonic theory of Allen and Feldman, in r²SCAN+rVV10 without spin, by our plane-wave PAW DFT code. That relaxed the cell's atoms again at its volume, to 0.003 eV/Å, and found its force constants by perturbation theory, at 500 eV and Γ. They were interpolated to 4×4×4 wavevectors, with the long-ranged forces of the Born charges. A mode's diffusivity sums its couplings to the others by the heat flux, and we gave that sum's delta function a Gaussian's standard deviation of 1.1 meV, which is four spacings of the lower half of the modes. The modes have Bose–Einstein statistics, and the structure is frozen at every temperature. Anharmonicity, the long free paths of sound waves, any electrons' heat and a film's interfaces are left out.", "known_error": "It usually reads low, and it failed its check on films. For about 55 bulk oxide glasses at room temperature, it gave a median 0.8 of the measured value, and 0.65 to 1.1 for eight in ten. About a quarter of those were measured as diffusivities, which we multiplied by our own heat capacities. For 19 oxide and nitride films the median was 0.8 too, but that range was 0.5 to 1.6, and it predicted the changes between one laboratory's films no better than assuming none. In–Zn and In–Ga–Zn oxides read 0.45 to 0.75, and no oxide of Hf or Zr could be checked. Other temperatures are nearly unchecked, and the cold values can be much lower still, as Si₃N₄'s was at 100 K.", "cautions": ["Some of these results are doubtful; see the notes after them."], "at_300_k_w_per_m_k": 0.731, "along_x_y_and_z_at_300_k_w_per_m_k": [0.772, 0.727, 0.695], "by_temperature_w_per_m_k": {"100 K": 0.382, "150 K": 0.513, "200 K": 0.61, "250 K": 0.68, "300 K": 0.731, "400 K": 0.796, "500 K": 0.834, "600 K": 0.856}, "notes_on_the_results": {"cautions": ["In this cell, some interpolated modes away from Γ are imaginary, and are left out."]}}, "dielectric_response": {"method": "Perturbation theory in r²SCAN+rVV10 by our DFT code, on a shifted 2×2×2 mesh, with the ions' part from the harmonic modes at Γ. One soft mode can dominate that part in a cell.", "known_error": "These weren't themselves checked against measurements. In 356 oxide cells both constants were a median 2% above those of a method in VASP, whose static constant erred by about 25% against measured oxides. That one was 1.6 to 1.8 times too high for five of nine films with much La or Zr, and only 0.4 to 0.6 of the four highest measured constants, those of Nb₂O₅, SrTa₂O₆, LaLuO₃ and a bismuth borate.", "electronic_dielectric_constant": 3.89, "static_dielectric_constant": 18.8, "mean_born_charges_e": {"Al": 2.81, "Hf": 4.84, "La": 4.25, "O": -2.36, "Ta": 5.52}}, "run_times": ["r²SCAN+rVV10 relaxation, perturbation theory with a field and Allen–Feldman sums in our DFT code (101 atoms): 706 s on 16 vCPUs (AMD EPYC)."]}